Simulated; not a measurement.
{"formula": "MgPdPt4", "space_group": "P2_1/m", "property": "orbital make-up of the electronic states", "method": {"name": "r²SCAN, with Löwdin's projections of the states", "program": "our DFT code", "known_error": "In our tests on 61 crystals, our DFT code and VASP agreed within 0.05 eV on a centre and 1 point on a share nine times in ten, but another choice of orbitals often changes a share by 10 to 60% of itself, and typically moves a centre by 0.1 eV, or by 0.3 for an early metal's d and 0.7 for a metal's p."}, "notes": ["Our DFT code projects the states on free atoms' orbitals, made orthogonal by Löwdin's method, and our own script averages over energy, so counts and shares are approximate.", "A shell's centre is the mean energy of the middle 80% of its filled states, over all its element's atoms, and its marks are the means around their 10% and 90% points. Its count includes its share of the bonds, so a formally empty shell has one too.", "Energies are from the Fermi level, and states are counted down to −12 eV. A shell may have gaps between its marks, so its centre is a mean and needn't be a level. Weight in a distant band can pull a mark far out, and the centre too.", "Densities of states are of both spins, and are converged to about 5%, except beside narrow peaks and in dips. Those at the Fermi level are averaged over about 0.1 eV, so beside a steep edge they take in its tail.", "The rest of the states lies in shells that aren't named, such as most elements' outer s, or in no orbital, as between the atoms. Most metals' empty p shells aren't projected on, so their neighbours' counts and shares take in part of that weight.", "These states are calculated without spin–orbit coupling, which would split Pt 5d."], "structure": {"cell": {"a": 4.859, "b": 5.497, "c": 7.058, "beta": 103.88}, "sites": [["Mg", "2e", 0.2863, 0.25, 0.3371], ["Pd", "2e", 0.7102, 0.25, 0.6583], ["Pt", "2a", 0, 0, 0], ["Pt", "2e", 0.4968, 0.25, 1.0011], ["Pt", "4f", 0.2099, 0.5031, 0.6703]], "relaxed_in": "r²SCAN", "starting_structure": "a calculated one from the Alexandria database"}, "values": {"filled_shells": {"Pd 4d": {"electrons_per_atom": 9.4, "centre_eV": -2.69, "lower_mark_eV": -5.0, "upper_mark_eV": -0.6}, "Pt 5d": {"electrons_per_atom": 9.0, "centre_eV": -3.26, "lower_mark_eV": -5.7, "upper_mark_eV": -0.8}}, "states_at_the_fermi_level_per_eV_per_atom": 1.03, "mean_states_per_eV_per_atom_in_ranges_from_the_fermi_level": {"−1.5 to 0 eV": 1.14, "−0.3 to 0 eV": 1.02, "0 to 0.3 eV": 0.79, "0 to 1.5 eV": 0.43}, "shares_at_the_fermi_level_percent": {"Pt 5d": 75, "Pd 4d": 16, "the rest": 9}, "states_at_the_fermi_level_per_eV_per_atom_of_its_element": {"Pd 4d": 0.98, "Pt 5d": 1.16}}, "ground_state": {"method": "r²SCAN", "program": "our DFT code", "energy_above_hull_meV_per_atom": 53, "magnetic_order": "none"}, "notes_on_the_results": {"notes": ["Within 1.5 eV of the Fermi level the density of states, per eV and atom and averaged over about 0.1 eV, is highest (1.31) at −0.85 eV. Within 1.5 eV of the Fermi level it is lowest (0.27) at the upper end of that range."]}, "run_times": {"this_property": ["Our DFT code, r²SCAN single point with density of states (12 atoms, 280 k-points, 1,680-point k-mesh for the density of states): 58 s on 16 vCPUs (Intel Xeon)."]}}